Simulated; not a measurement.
{"series": "A free film of α (corundum, R-3c) Ga2O3 with (11-20) faces, 6 layers of cations thick, at its crystal's own lattice, with both faces ended alike", "what_changes": "the ending", "about": "These values are gathered from the members' own records, and the series may have further members that aren't given here. A pair of members is compared in the methods that have both. The methods disagree on it if two put it in opposite orders, each by more than any stated margin, and it's otherwise too close to tell if one is within that margin. Signs are counted likewise. A percentage is null where the mean size is within the margin. Agreement between methods doesn't show that they're right.", "quantities": [{"quantity": "the film's gap, in eV", "methods_and_checks": [{"for": ["bare"], "about": "Single points, in VASP unless another code is named, on r²SCAN+rVV10 structures that the learned potential PET-MAD searched, at 0 K with static nuclei. One-shot HSE06 is HSE06's energy and levels on r²SCAN+rVV10's orbitals, without self-consistency. The crystals' ionisation energies in HSE06, one-shot or self-consistent, against 9 from photoemission on oxides and GaN: 7% off on average (our mark is 10%), and 3 are too large in size; the changes between them are 71% off (mark 50%), and 24 of 27 go the right way. This missed our marks. A search with twice the effort, from another seed, found a lower form, by over 0.02 J/m², in 0 of 40 bare films that keep their phase. The largest gain was 0.00 J/m², or 0% of their mean surface energy. The records give the forms so found, but a film with no such start may have missed as much. One-shot gaps are wider than self-consistent ones by 10% in TiO2, 32% in CeO2, and within 5% of them in our other compounds that had both."}, {"for": ["2 × (H2O taken up) on each face", "4 × (H2O taken up) on each face", "2 × (HF taken up) on each face"], "about": "Single points, in VASP unless another code is named, on r²SCAN+rVV10 structures that the learned potential PET-MAD searched, at 0 K with static nuclei. One-shot HSE06 is HSE06's energy and levels on r²SCAN+rVV10's orbitals, without self-consistency. The crystals' ionisation energies in HSE06, one-shot or self-consistent, against 9 from photoemission on oxides and GaN: 7% off on average (our mark is 10%), and 3 are too large in size; the changes between them are 71% off (mark 50%), and 24 of 27 go the right way. This missed our marks. A search with twice the effort, from another seed, found a lower form, by over 0.02 J/m², in 3 of 34 films with an ending or moved ions that keep their phase. The largest gain was 0.09 J/m², or 8% of their mean surface energy. The records give the forms so found, but a film with no such start may have missed as much. With hydrogen on the faces, the levels depend on which of several nearly tied arrangements is lowest. In 33 of our first 94 watered films with several forms, those within 0.1 eV of each other differed by over 0.5 eV in the vacuum's step, and by up to 1.9 eV, or 30% of an ionisation energy. One-shot gaps are wider than self-consistent ones by 10% in TiO2, 32% in CeO2, and within 5% of them in our other compounds that had both."}], "members": [{"member": "bare", "r²SCAN+rVV10": 2.45, "one-shot HSE06": 3.58}, {"member": "2 × (H2O taken up) on each face", "r²SCAN+rVV10": 3.57, "one-shot HSE06": 4.67}, {"member": "4 × (H2O taken up) on each face", "note": "Some of its molecules are on no cation, and its levels depend on how those are turned, so they aren't compared."}, {"member": "2 × (HF taken up) on each face", "r²SCAN+rVV10": 3.52, "one-shot HSE06": 4.67}], "agreement": {"margin": 0.05, "one-shot HSE06 against r²SCAN+rVV10": {"on_each_member's_sign": {"agree": 3, "disagree": 0}, "on_each_pair's_order": {"agree": 2, "disagree": 0, "too_close_to_tell": 1}, "mean_difference": 1.13, "mean_absolute_difference_as_percent_of_the_mean_size": 35.4, "mean_absolute_difference_in_changes_between_members_as_percent_of_their_mean_size": 4.5}}}, {"quantity": "the crystal's ionisation energy through the film's faces, as their mean, in eV", "methods_and_checks": [{"for": ["bare"], "about": "Single points, in VASP unless another code is named, on r²SCAN+rVV10 structures that the learned potential PET-MAD searched, at 0 K with static nuclei. One-shot HSE06 is HSE06's energy and levels on r²SCAN+rVV10's orbitals, without self-consistency. The crystals' ionisation energies in HSE06, one-shot or self-consistent, against 9 from photoemission on oxides and GaN: 7% off on average (our mark is 10%), and 3 are too large in size; the changes between them are 71% off (mark 50%), and 24 of 27 go the right way. This missed our marks. A search with twice the effort, from another seed, found a lower form, by over 0.02 J/m², in 0 of 40 bare films that keep their phase. The largest gain was 0.00 J/m², or 0% of their mean surface energy. The records give the forms so found, but a film with no such start may have missed as much. One-shot gaps are wider than self-consistent ones by 10% in TiO2, 32% in CeO2, and within 5% of them in our other compounds that had both."}, {"for": ["2 × (H2O taken up) on each face", "4 × (H2O taken up) on each face", "2 × (HF taken up) on each face"], "about": "Single points, in VASP unless another code is named, on r²SCAN+rVV10 structures that the learned potential PET-MAD searched, at 0 K with static nuclei. One-shot HSE06 is HSE06's energy and levels on r²SCAN+rVV10's orbitals, without self-consistency. The crystals' ionisation energies in HSE06, one-shot or self-consistent, against 9 from photoemission on oxides and GaN: 7% off on average (our mark is 10%), and 3 are too large in size; the changes between them are 71% off (mark 50%), and 24 of 27 go the right way. This missed our marks. A search with twice the effort, from another seed, found a lower form, by over 0.02 J/m², in 3 of 34 films with an ending or moved ions that keep their phase. The largest gain was 0.09 J/m², or 8% of their mean surface energy. The records give the forms so found, but a film with no such start may have missed as much. With hydrogen on the faces, the levels depend on which of several nearly tied arrangements is lowest. In 33 of our first 94 watered films with several forms, those within 0.1 eV of each other differed by over 0.5 eV in the vacuum's step, and by up to 1.9 eV, or 30% of an ionisation energy. One-shot gaps are wider than self-consistent ones by 10% in TiO2, 32% in CeO2, and within 5% of them in our other compounds that had both."}], "members": [{"member": "bare", "r²SCAN+rVV10": 8.35, "one-shot HSE06": 9.13}, {"member": "2 × (H2O taken up) on each face", "r²SCAN+rVV10": 6.58, "one-shot HSE06": 7.36}, {"member": "4 × (H2O taken up) on each face", "note": "Some of its molecules are on no cation, and its levels depend on how those are turned, so they aren't compared."}, {"member": "2 × (HF taken up) on each face", "r²SCAN+rVV10": 8.16, "one-shot HSE06": 8.94}], "agreement": {"margin": 0.05, "one-shot HSE06 against r²SCAN+rVV10": {"on_each_member's_sign": {"agree": 3, "disagree": 0}, "on_each_pair's_order": {"agree": 3, "disagree": 0}, "mean_difference": 0.78, "mean_absolute_difference_as_percent_of_the_mean_size": 10.1, "mean_absolute_difference_in_changes_between_members_as_percent_of_their_mean_size": 0.0}}}, {"quantity": "the mean surface stress, in N/m", "methods_and_checks": [{"for": ["bare"], "about": "Single points, in VASP unless another code is named, on r²SCAN+rVV10 structures that the learned potential PET-MAD searched, at 0 K with static nuclei. One-shot HSE06 is HSE06's energy and levels on r²SCAN+rVV10's orbitals, without self-consistency. It hasn't been checked against measurements. A search with twice the effort, from another seed, found a lower form, by over 0.02 J/m², in 0 of 40 bare films that keep their phase. The largest gain was 0.00 J/m², or 0% of their mean surface energy. The records give the forms so found, but a film with no such start may have missed as much."}, {"for": ["2 × (H2O taken up) on each face", "4 × (H2O taken up) on each face", "2 × (HF taken up) on each face"], "about": "Single points, in VASP unless another code is named, on r²SCAN+rVV10 structures that the learned potential PET-MAD searched, at 0 K with static nuclei. One-shot HSE06 is HSE06's energy and levels on r²SCAN+rVV10's orbitals, without self-consistency. It hasn't been checked against measurements. A search with twice the effort, from another seed, found a lower form, by over 0.02 J/m², in 3 of 34 films with an ending or moved ions that keep their phase. The largest gain was 0.09 J/m², or 8% of their mean surface energy. The records give the forms so found, but a film with no such start may have missed as much."}], "members": [{"member": "bare", "r²SCAN+rVV10": 2.65}, {"member": "2 × (H2O taken up) on each face", "r²SCAN+rVV10": -0.5}, {"member": "4 × (H2O taken up) on each face", "note": "Some of its molecules are on no cation, and its levels depend on how those are turned, so they aren't compared.", "r²SCAN+rVV10": -2.02}, {"member": "2 × (HF taken up) on each face", "r²SCAN+rVV10": -0.02}]}, {"quantity": "the mean surface energy of its two faces, against free H2O at 0 K, in J/m²", "methods_and_checks": ["Single points, in VASP unless another code is named, on r²SCAN+rVV10 structures that the learned potential PET-MAD searched, at 0 K with static nuclei. One-shot HSE06 is HSE06's energy and levels on r²SCAN+rVV10's orbitals, without self-consistency. r²SCAN+rVV10's adsorption energies of water, with no vibrations, against 10 heats measured on oxides' powders: 39% off on average (our mark is 25%), and 10 are too large in size; the changes between them are 59% off (mark 50%), and 26 of 33 go the right way. This missed our marks. r²SCAN+rVV10's adsorption energies of water and ammonia, with no vibrations, against 6 from thermal desorption off single faces of TiO2 and MgO: 24% off on average (our mark is 25%), and 5 are too large in size; the changes between them are 40% off (mark 50%), and 6 of 6 go the right way. This met our marks. r²SCAN+rVV10's surface energies with water, against 7 measured on powders: 62% off on average (our mark is 25%), and 0 are too large in size; the changes between them are 92% off (mark 50%), and 13 of 17 go the right way. This missed our marks. A search with twice the effort, from another seed, found a lower form, by over 0.02 J/m², in 3 of 34 films with an ending or moved ions that keep their phase. The largest gain was 0.09 J/m², or 8% of their mean surface energy. The records give the forms so found, but a film with no such start may have missed as much."], "members": [{"member": "2 × (H2O taken up) on each face", "r²SCAN+rVV10": 0.409, "r²SCAN": 0.281, "PBEsol": 0.21, "LDA": 0.096, "one-shot HSE06": 0.279}, {"member": "4 × (H2O taken up) on each face", "note": "Some of its molecules are on no cation, and its levels depend on how those are turned, so they aren't compared.", "r²SCAN+rVV10": -0.507, "r²SCAN": -0.504, "PBEsol": -0.563, "LDA": -1.014, "one-shot HSE06": -0.339}], "agreement": {"margin": 0.02, "all methods": {"on_each_member's_sign": {"agree": 2, "disagree": 0}, "on_each_pair's_order": {"agree": 1, "disagree": 0}}, "r²SCAN against r²SCAN+rVV10": {"on_each_member's_sign": {"agree": 2, "disagree": 0}, "on_each_pair's_order": {"agree": 1, "disagree": 0}, "mean_difference": -0.0625, "mean_absolute_difference_as_percent_of_the_mean_size": 14.3, "mean_absolute_difference_in_changes_between_members_as_percent_of_their_mean_size": 14.3}, "PBEsol against r²SCAN+rVV10": {"on_each_member's_sign": {"agree": 2, "disagree": 0}, "on_each_pair's_order": {"agree": 1, "disagree": 0}, "mean_difference": -0.127, "mean_absolute_difference_as_percent_of_the_mean_size": 27.8, "mean_absolute_difference_in_changes_between_members_as_percent_of_their_mean_size": 15.6}, "LDA against r²SCAN+rVV10": {"on_each_member's_sign": {"agree": 2, "disagree": 0}, "on_each_pair's_order": {"agree": 1, "disagree": 0}, "mean_difference": -0.41, "mean_absolute_difference_as_percent_of_the_mean_size": 89.5, "mean_absolute_difference_in_changes_between_members_as_percent_of_their_mean_size": 21.2}, "one-shot HSE06 against r²SCAN+rVV10": {"on_each_member's_sign": {"agree": 2, "disagree": 0}, "on_each_pair's_order": {"agree": 1, "disagree": 0}, "mean_difference": 0.019, "mean_absolute_difference_as_percent_of_the_mean_size": 32.5, "mean_absolute_difference_in_changes_between_members_as_percent_of_their_mean_size": 32.5}}}, {"quantity": "the film's energy over the compound's usual crystal, against free H2O at 0 K, in meV per cation", "methods_and_checks": ["Single points, in VASP unless another code is named, on r²SCAN+rVV10 structures that the learned potential PET-MAD searched, at 0 K with static nuclei. One-shot HSE06 is HSE06's energy and levels on r²SCAN+rVV10's orbitals, without self-consistency. r²SCAN+rVV10's adsorption energies of water, with no vibrations, against 10 heats measured on oxides' powders: 39% off on average (our mark is 25%), and 10 are too large in size; the changes between them are 59% off (mark 50%), and 26 of 33 go the right way. This missed our marks. r²SCAN+rVV10's adsorption energies of water and ammonia, with no vibrations, against 6 from thermal desorption off single faces of TiO2 and MgO: 24% off on average (our mark is 25%), and 5 are too large in size; the changes between them are 40% off (mark 50%), and 6 of 6 go the right way. This met our marks. r²SCAN+rVV10's surface energies with water, against 7 measured on powders: 62% off on average (our mark is 25%), and 0 are too large in size; the changes between them are 92% off (mark 50%), and 13 of 17 go the right way. This missed our marks. A search with twice the effort, from another seed, found a lower form, by over 0.02 J/m², in 3 of 34 films with an ending or moved ions that keep their phase. The largest gain was 0.09 J/m², or 8% of their mean surface energy. The records give the forms so found, but a film with no such start may have missed as much."], "members": [{"member": "2 × (H2O taken up) on each face", "r²SCAN+rVV10": 81.0, "r²SCAN": 85.2, "PBEsol": 66.9, "LDA": 13.3, "one-shot HSE06": 128.6}, {"member": "4 × (H2O taken up) on each face", "note": "Some of its molecules are on no cation, and its levels depend on how those are turned, so they aren't compared.", "r²SCAN+rVV10": -103.3, "r²SCAN": -72.9, "PBEsol": -88.8, "LDA": -210.4, "one-shot HSE06": 4.3}], "agreement": {"margin": 3.0, "all methods": {"on_each_member's_sign": {"agree": 1, "disagree": 1}, "on_each_pair's_order": {"agree": 1, "disagree": 0}}, "r²SCAN against r²SCAN+rVV10": {"on_each_member's_sign": {"agree": 2, "disagree": 0}, "on_each_pair's_order": {"agree": 1, "disagree": 0}, "mean_difference": 17.3, "mean_absolute_difference_as_percent_of_the_mean_size": 18.8, "mean_absolute_difference_in_changes_between_members_as_percent_of_their_mean_size": 14.2}, "PBEsol against r²SCAN+rVV10": {"on_each_member's_sign": {"agree": 2, "disagree": 0}, "on_each_pair's_order": {"agree": 1, "disagree": 0}, "mean_difference": 0.2, "mean_absolute_difference_as_percent_of_the_mean_size": 15.5, "mean_absolute_difference_in_changes_between_members_as_percent_of_their_mean_size": 15.5}, "LDA against r²SCAN+rVV10": {"on_each_member's_sign": {"agree": 2, "disagree": 0}, "on_each_pair's_order": {"agree": 1, "disagree": 0}, "mean_difference": -87.4, "mean_absolute_difference_as_percent_of_the_mean_size": 94.8, "mean_absolute_difference_in_changes_between_members_as_percent_of_their_mean_size": 21.4}, "one-shot HSE06 against r²SCAN+rVV10": {"on_each_member's_sign": {"agree": 1, "disagree": 1}, "on_each_pair's_order": {"agree": 1, "disagree": 0}, "mean_difference": 77.6, "mean_absolute_difference_as_percent_of_the_mean_size": 84.2, "mean_absolute_difference_in_changes_between_members_as_percent_of_their_mean_size": 32.6}}}, {"quantity": "the energy of the change from the bare film, against free H2O at 0 K, in eV for each (H2O taken up)", "methods_and_checks": ["Single points, in VASP unless another code is named, on r²SCAN+rVV10 structures that the learned potential PET-MAD searched, at 0 K with static nuclei. One-shot HSE06 is HSE06's energy and levels on r²SCAN+rVV10's orbitals, without self-consistency. r²SCAN+rVV10's adsorption energies of water, with no vibrations, against 10 heats measured on oxides' powders: 39% off on average (our mark is 25%), and 10 are too large in size; the changes between them are 59% off (mark 50%), and 26 of 33 go the right way. This missed our marks. r²SCAN+rVV10's adsorption energies of water and ammonia, with no vibrations, against 6 from thermal desorption off single faces of TiO2 and MgO: 24% off on average (our mark is 25%), and 5 are too large in size; the changes between them are 40% off (mark 50%), and 6 of 6 go the right way. This met our marks. r²SCAN+rVV10's surface energies with water, against 7 measured on powders: 62% off on average (our mark is 25%), and 0 are too large in size; the changes between them are 92% off (mark 50%), and 13 of 17 go the right way. This missed our marks. A search with twice the effort, from another seed, found a lower form, by over 0.02 J/m², in 3 of 34 films with an ending or moved ions that keep their phase. The largest gain was 0.09 J/m², or 8% of their mean surface energy. The records give the forms so found, but a film with no such start may have missed as much."], "members": [{"member": "2 × (H2O taken up) on each face", "r²SCAN+rVV10": -1.808, "r²SCAN": -1.625, "PBEsol": -1.507, "LDA": -2.011, "one-shot HSE06": -1.381}, {"member": "4 × (H2O taken up) on each face", "note": "Some of its molecules are on no cation, and its levels depend on how those are turned, so they aren't compared.", "r²SCAN+rVV10": -1.457, "r²SCAN": -1.286, "PBEsol": -1.221, "LDA": -1.677, "one-shot HSE06": -1.063}], "agreement": {"margin": 0.03, "all methods": {"on_each_member's_sign": {"agree": 2, "disagree": 0}, "on_each_pair's_order": {"agree": 1, "disagree": 0}}, "r²SCAN against r²SCAN+rVV10": {"on_each_member's_sign": {"agree": 2, "disagree": 0}, "on_each_pair's_order": {"agree": 1, "disagree": 0}, "mean_difference": 0.177, "mean_absolute_difference_as_percent_of_the_mean_size": 10.8, "mean_absolute_difference_in_changes_between_members_as_percent_of_their_mean_size": 3.4}, "PBEsol against r²SCAN+rVV10": {"on_each_member's_sign": {"agree": 2, "disagree": 0}, "on_each_pair's_order": {"agree": 1, "disagree": 0}, "mean_difference": 0.269, "mean_absolute_difference_as_percent_of_the_mean_size": 16.4, "mean_absolute_difference_in_changes_between_members_as_percent_of_their_mean_size": 18.5}, "LDA against r²SCAN+rVV10": {"on_each_member's_sign": {"agree": 2, "disagree": 0}, "on_each_pair's_order": {"agree": 1, "disagree": 0}, "mean_difference": -0.212, "mean_absolute_difference_as_percent_of_the_mean_size": 13.0, "mean_absolute_difference_in_changes_between_members_as_percent_of_their_mean_size": 4.8}, "one-shot HSE06 against r²SCAN+rVV10": {"on_each_member's_sign": {"agree": 2, "disagree": 0}, "on_each_pair's_order": {"agree": 1, "disagree": 0}, "mean_difference": 0.411, "mean_absolute_difference_as_percent_of_the_mean_size": 25.1, "mean_absolute_difference_in_changes_between_members_as_percent_of_their_mean_size": 9.4}}}]}